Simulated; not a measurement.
{"formula": "Sr2CaAlO4F", "space_group": "Fmmm", "property": "phonon spectrum", "method": {"name": "harmonic phonons by finite displacements in r²SCAN", "program": "The DFT code for the forces and phonopy 4.13 for the interpolation, with our own scripts for the force constants and sums", "known_error": "In our tests of r²SCAN on insulators without moments, the highest optical frequency at Γ, without any longitudinal shift, was typically 1.3% from the measured one (91 crystals) and the entropy at 298 K 1.2% (62), with nine in ten within about 6 and 4%, but one soft polar mode was 30% too low."}, "notes": ["The force constants are from frozen waves at 5 distinct wavevectors, on a superlattice that is at least 13 Å across.", "The LO–TO splitting is from Born charges and ε∞ found by perturbation theory with r²SCAN.", "The optical frequencies at Γ are without the shift of the longitudinal modes.", "The sums over the modes are given whether or not the crystal survives to each temperature, and leave out anharmonicity and thermal expansion.", "An instability between the calculated wavevectors could be missed, as could a weak one to a uniform strain.", "The Debye temperature is that of a Debye spectrum with the same mean frequency, and can lie far from the usual one, which rests on the sound waves.", "The dispersion's lines are in the reciprocal axes of the conventional cell, and run from Γ up to the wave that doubles the primitive cell. A point with * is interpolated, which is least sure for the lowest branches, and can make a real mode imaginary. At ζ = 0 the longitudinal modes have their shift for that direction.", "Wavevectors q are in the reciprocal axes of the conventional cell.", "The remaining notes are on the crystal's structure and ground state.", "The gap in r²SCAN is typically 20 to 30% too narrow, by our tests."], "structure": {"cell": {"a": 9.25, "b": 9.504, "c": 10.973}, "sites": [["Sr", "8f", 0.25, 0.25, 0.25], ["Sr", "8h", 0, 0.1674, 0], ["Ca", "8g", 0.3316, 0, 0], ["Al", "8i", 0, 0, 0.2496], ["O", "16m", 0, 0.1404, 0.3543], ["O", "16n", 0.1475, 0, 0.1455], ["F", "8e", 0.25, 0.25, 0]], "relaxed_in": "r²SCAN", "starting_structure": "a calculated one from the Materials Project"}, "values": {"has_imaginary_modes": false, "highest_frequency_cm-1": 839, "optical_frequencies_at_gamma_cm-1": [88, 94, 96, 104, 120, 126, 126, 131, 141, 153, 161, 164, 171, 173, 173, 185, 188, 188, 206, 208, 214, 218, 222, 237, 243, 254, 254, 258, 264, 271, 288, 303, 323, 358, 362, 364, 425, 433, 436, 445, 446, 460, 507, 679, 691, 693, 696, 728, 741, 765, 767], "highest_longitudinal_frequency_at_gamma_cm-1": 839, "frequencies_at_zone_boundary_cm-1": {"q = (0, 0, 1)": [61, 65, 88, 95, 104, 108, 113, 116, 119, 129, 141, 144, 150, 156, 159, 165, 173, 192, 197, 198, 202, 212, 222, 224, 234, 239, 239, 255, 259, 268, 269, 272, 276, 294, 310, 362, 367, 379, 380, 401, 415, 437, 438, 444, 460, 468, 663, 699, 712, 718, 721, 759, 760, 839], "q = (0, 1, 0)": [66, 82, 94, 99, 103, 104, 104, 110, 126, 138, 138, 145, 151, 156, 169, 169, 172, 177, 187, 196, 197, 200, 231, 238, 242, 242, 248, 254, 254, 264, 267, 276, 278, 282, 287, 303, 347, 369, 372, 408, 418, 419, 461, 468, 471, 505, 685, 692, 695, 700, 718, 759, 777, 804], "q = (1/2, 1/2, 1/2)": [83, 84, 89, 92, 108, 109, 118, 125, 126, 127, 138, 154, 155, 159, 161, 168, 175, 177, 177, 184, 200, 204, 208, 211, 223, 239, 248, 252, 257, 268, 268, 280, 288, 306, 311, 312, 358, 365, 377, 386, 431, 437, 454, 466, 476, 484, 672, 687, 705, 719, 733, 754, 782, 789], "q = (1, 0, 0)": [84, 91, 99, 103, 103, 104, 112, 119, 125, 126, 133, 151, 158, 164, 166, 171, 175, 182, 189, 191, 199, 202, 221, 222, 224, 237, 250, 252, 262, 263, 267, 273, 280, 287, 302, 311, 359, 366, 367, 397, 422, 434, 463, 467, 469, 496, 663, 688, 718, 728, 733, 746, 765, 786]}, "dispersion_cm-1": {"(ζ, 0, 0)": {"ζ = 0": [0, 0, 0, 88, 94, 96, 104, 127, 127, 129, 131, 141, 153, 161, 164, 171, 173, 185, 188, 188, 203, 208, 214, 214, 218, 222, 237, 254, 254, 258, 264, 271, 288, 303, 313, 323, 358, 362, 391, 433, 436, 445, 446, 460, 469, 507, 679, 693, 696, 728, 741, 759, 765, 767], "ζ = 1/2*": [58, 63, 96, 98, 100, 101, 106, 107, 128, 143, 146, 149, 153, 156, 166, 167, 170, 173, 191, 196, 200, 200, 215, 221, 224, 228, 233, 237, 250, 257, 259, 285, 295, 307, 314, 327, 343, 362, 370, 423, 425, 441, 452, 467, 471, 505, 670, 694, 700, 731, 744, 747, 765, 778], "ζ = 1": [84, 91, 99, 103, 103, 104, 112, 119, 125, 126, 133, 151, 158, 164, 166, 171, 175, 182, 189, 191, 199, 202, 221, 222, 224, 237, 250, 252, 262, 263, 267, 273, 280, 287, 302, 311, 359, 366, 367, 397, 422, 434, 463, 467, 469, 496, 663, 688, 718, 728, 733, 746, 765, 786]}, "(0, ζ, 0)": {"ζ = 0": [0, 0, 0, 88, 94, 96, 112, 120, 127, 127, 131, 141, 158, 161, 164, 171, 173, 173, 185, 188, 206, 208, 214, 216, 222, 237, 243, 254, 254, 258, 263, 271, 288, 303, 323, 330, 362, 364, 368, 425, 433, 436, 445, 460, 475, 507, 679, 691, 693, 696, 728, 765, 767, 804], "ζ = 1/2*": [58, 68, 90, 97, 98, 98, 115, 125, 127, 128, 131, 138, 154, 160, 163, 166, 173, 174, 175, 185, 194, 199, 208, 228, 231, 243, 249, 255, 257, 267, 273, 274, 281, 286, 317, 330, 335, 366, 373, 420, 422, 422, 459, 462, 472, 510, 682, 692, 693, 698, 724, 762, 772, 804], "ζ = 1": [66, 82, 94, 99, 103, 104, 104, 110, 126, 138, 138, 145, 151, 156, 169, 169, 172, 177, 187, 196, 197, 200, 231, 238, 242, 242, 248, 254, 254, 264, 267, 276, 278, 282, 287, 303, 347, 369, 372, 408, 418, 419, 461, 468, 471, 505, 685, 692, 695, 700, 718, 759, 777, 804]}, "(0, 0, ζ)": {"ζ = 0": [0, 0, 0, 88, 94, 96, 104, 120, 127, 131, 141, 150, 153, 161, 164, 171, 173, 173, 185, 188, 188, 206, 208, 215, 218, 222, 243, 254, 254, 258, 264, 271, 288, 303, 311, 358, 362, 364, 399, 425, 433, 436, 445, 446, 467, 507, 679, 691, 693, 701, 728, 741, 767, 839], "ζ = 1/2*": [56, 57, 87, 90, 97, 101, 105, 119, 119, 122, 143, 145, 146, 152, 156, 167, 168, 190, 191, 191, 202, 214, 217, 224, 226, 230, 233, 249, 258, 258, 265, 278, 280, 290, 338, 362, 365, 366, 370, 415, 434, 437, 438, 445, 464, 489, 667, 696, 705, 712, 720, 752, 764, 839], "ζ = 1": [61, 65, 88, 95, 104, 108, 113, 116, 119, 129, 141, 144, 150, 156, 159, 165, 173, 192, 197, 198, 202, 212, 222, 224, 234, 239, 239, 255, 259, 268, 269, 272, 276, 294, 310, 362, 367, 379, 380, 401, 415, 437, 438, 444, 460, 468, 663, 699, 712, 718, 721, 759, 760, 839]}}, "density_of_states": {"bin_width_cm-1": 50, "percent_of_modes": [0, 8, 15, 16, 13, 12, 4, 6, 5, 7, 0, 0, 0, 4, 5, 5, 1]}, "mean_frequency_cm-1": 312, "mean_frequency_by_element_cm-1": {"Sr": 145, "Ca": 214, "Al": 491, "O": 389, "F": 257}, "debye_temperature_of_the_mean_frequency_K": 598, "widest_gap_cm-1": 153, "branch_groups": [{"branches": 46, "range_cm-1": [0, 510], "kinetic_energy_percent": {"O": 40, "Sr": 26, "Ca": 13, "F": 13}}, {"branches": 8, "range_cm-1": [663, 839], "kinetic_energy_percent": {"O": 69, "Al": 30}}], "zero_point_energy_meV_per_atom": 58.0, "vibrational_free_energy_meV_per_atom": {"50 K": 58, "100 K": 56, "200 K": 45, "298 K": 25, "600 K": -72, "1000 K": -258}, "vibrational_entropy_J_per_K_mol_atoms": {"50 K": 1.4, "100 K": 6.0, "200 K": 15.4, "298 K": 22.8, "600 K": 38.2, "1000 K": 50.4}, "isochoric_heat_capacity_J_per_K_mol_atoms": {"50 K": 3.6, "100 K": 10.0, "200 K": 16.9, "298 K": 20.2, "600 K": 23.4, "1000 K": 24.4}, "isochoric_specific_heat_at_298_K_J_per_g_K": 0.558, "mean_on_site_force_constant_N_per_m": {"Sr": 134, "Ca": 123, "Al": 464, "O": 185, "F": 85}, "rms_displacement_along_one_axis_at_298_K_Å": {"Sr": 0.08, "Ca": 0.08, "Al": 0.065, "O": 0.097, "F": 0.105}, "rms_displacement_along_one_axis_at_0_K_Å": {"Sr": 0.04, "Ca": 0.047, "Al": 0.042, "O": 0.062, "F": 0.065}, "rms_displacement_by_axis_at_298_K_Å": {"Sr": {"a": 0.079, "b": 0.083, "c": 0.079}, "Ca": {"a": 0.072, "b": 0.085, "c": 0.082}, "Al": {"a": 0.07, "b": 0.068, "c": 0.057}, "O": {"a": 0.102, "b": 0.103, "c": 0.086}, "F": {"a": 0.078, "b": 0.101, "c": 0.13}}}, "ground_state": {"method": "r²SCAN", "program": "dft", "energy_above_hull_meV_per_atom": 15, "magnetic_order": "none"}, "notes_on_the_results": {"notes": ["The zone's boundary is listed only where a wave doubles the cell. The softest mode there has 58% of its kinetic energy on O and 38% on Sr. O moves furthest."]}, "run_times": {"this_property": ["r²SCAN single point, 21 runs (18 atoms, 4×4×4 k-mesh): 15 to 31 s each on 4 vCPUs (AMD EPYC), summing to 9.5 min.", "r²SCAN single point, 56 runs (36 atoms, 32 k-points): 14 to 22 s each on 16 vCPUs (AMD EPYC), summing to 17 min.", "r²SCAN DFPT permittivity and Born charges with their ground state (18 atoms, 4×4×4 k-mesh, further k-points of its own for the field's response): 15 s on 16 vCPUs (AMD EPYC).", "phonopy, phonon spectrum and thermal properties from given force constants (18 atoms): 12 s on 4 vCPUs (Intel Xeon).", "phonopy, phonon density of states from given force constants (18 atoms): 5 s on 4 vCPUs (Intel Xeon).", "phonopy, phonon dispersion from given force constants (18 atoms): 1 s on 4 vCPUs (Intel Xeon).", "Together these used 5.2 vCPU-hours."]}}